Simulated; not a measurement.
{"formula": "MnPS3", "space_group": "C2/m", "property": "the band gap in LAK, TASK, mTASK or HLE17, semilocal stand-ins for a hybrid", "method": {"name": "a meta-GGA made for gaps, starting from the crystal as relaxed in r²SCAN+rVV10", "program": "VASP 6.6.1", "settings": {"functional": "mTASK"}, "run_in": "mTASK", "in_general": "Each meta-GGA is self-consistent on the ground state's structure and magnetic order, without spin–orbit coupling. Against measured gaps, our mean signed errors for s–p semiconductors and for insulators over 4.5 eV were: TASK +0.1 and −0.5 eV, mTASK +0.4 and +0.5, LAK −0.2 and −2.4, HLE17 −0.3 and −1.7, and r²SCAN −0.6 and −2.5. All were low for oxides with empty d shells, and TASK averaged −0.7 in oxides and fluorides. VASP gives the levels, and our own scripts find the band edges. Any check in GPAW calls Libxc through a wrapper of our own for LAK and HLE17, and makes some of its PAW files afresh."}, "structure": {"cell": {"a": 6.03, "b": 10.45, "c": 6.781, "beta": 107.02}, "sites": [["Mn", "4g", 0, 0.1673, 0], ["P", "4i", 0.4438, 0, 0.8305], ["S", "4i", 0.2558, 0, 0.248], ["S", "8j", 0.2449, 0.3373, 0.2497]], "relaxed_in": "r²SCAN+rVV10", "starting_structure": "a calculated one from the Materials Project"}, "values": {"band_gap_in_mTASK_in_eV": 2.99, "excess_of_the_least_direct_gap_over_the_band_gap_in_mTASK_in_eV": 0.06}, "notes_on_the_results": {"notes": ["Band gap in mTASK, by VASP, on the structure and in the magnetic order that r²SCAN+rVV10 gave: 2.99 eV, indirect, from a point near k = (0.36, 1, −0.29) to a point near k = (0.66, 0, −0.39). The least direct gap is 3.06 eV, at a point near k = (0.34, 1, −0.37). Here k is in the reciprocal axes of the conventional cell.", "Band gap in r²SCAN+rVV10 itself, by our DFT code in the ground state: 1.88 eV, indirect, from a point near k = (0.4, 1, −0.31) to a point near k = (0.65, 0, −0.39).", "Moments within atomic spheres in mTASK: Mn 4.54 μB (r²SCAN+rVV10 has 4.33)."]}, "run_times": {"this_calculation": ["VASP, mTASK ground state and band-edge search, including its r²SCAN start (10 atoms, 48 k-points, spin-polarised): 13 min on 16 vCPUs (AMD EPYC)."]}}